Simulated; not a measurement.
{"formula": "MgZn2Al2", "space_group": "I4/mmm", "property": "relaxed structure and formation energy", "method": {"name": "r²SCAN", "program": "dft", "known_error": "On alloys and other crystals with few anions or none in our tests, it missed measured formation enthalpies by 0.05 eV per atom and volumes by 1.5% on average. Its competing phases and elements may have used any of our builds. Put on one zero, their energies agreed within 0.13 meV per atom in nine of ten, but about one magnetic run in fifty ended in another state."}, "notes": ["A learned potential took the relaxation's first steps, and DFT finished it. No distortion of lower symmetry was looked for, except any that an order of spins or orbitals brings, so the crystal may be unstable against one.", "The hull is built from a list of measured and predicted phases of these elements, in the same method. Most of those were relaxed by a learned potential and then loosely by DFT, which in a few left the potential's cell as it was.", "The states at the Fermi level are averaged over about 0.1 eV.", "The formation energy is relative to hcp Mg, hcp Zn and fcc Al.", "Our list of phases has no other structure of this formula, so none was compared."], "structure": {"cell": {"a": 3.886, "c": 11.611}, "sites": [["Mg", "2a", 0, 0, 0], ["Zn", "4e", 0, 0, 0.3973], ["Al", "4d", 0, 0.5, 0.25]], "relaxed_in": "r²SCAN", "before_relaxation": {"source": "a guess, made by putting other elements into another crystal's structure, and relaxing or resizing it with learned potentials", "space_group": "I4/mmm", "cell": {"a": 3.9, "c": 11.493}, "sites": [["Mg", "2a", 0, 0, 0], ["Zn", "4e", 0, 0, 0.3975], ["Al", "4d", 0, 0.5, 0.25]]}}, "values": {"formation_energy_eV_per_atom": -0.024, "energy_above_hull_meV_per_atom": 75, "cohesive_energy_eV_per_atom": 2.39, "band_gap_eV": 0.0, "states_at_fermi_level_per_eV_per_atom": 0.24, "unenhanced_sommerfeld_coefficient_mJ_per_K2_per_mol_of_atoms": 0.57, "density_g_per_cm3": 3.96, "volume_Å3_per_atom": 17.53, "magnetic_order": "none", "dimensions_of_bonding": 3, "is_polar": false, "nearest_neighbours_Å": {"Zn–Zn": 2.39, "Zn–Al": 2.59, "Mg–Zn": 3.0}, "neighbours": {"Mg": "8 Zn at 3.00 Å and 8 Al at 3.49 Å", "Zn": "1 Zn at 2.39 Å, 4 Al at 2.59 Å and 4 Mg at 3.00 Å", "Al": "4 Zn at 2.59 Å, 4 Al at 2.75 Å and 4 Mg at 3.49 Å"}, "shortest_distances_of_other_pairs_Å": {"Mg–Mg": 3.89}, "lowest_mixture_of_other_formulas": [{"formula": "MgZn2", "space_group": "P6_3/mmc", "share_of_atoms": 0.6, "formation_energy_eV_per_atom": -0.165, "structure_is_from": "the Materials Project"}, {"formula": "Al", "share_of_atoms": 0.4}], "energy_above_that_mixture_meV_per_atom": 75}, "notes_on_the_results": {"notes": ["The relaxed crystal is itself among the listed phases, one built by analogy with a form of CaZn₂Al₂.", "No lower state came from starting with parallel spins."]}, "run_times": {"relaxation_and_ground_state": ["The learned potential PET-MAD, first guess at the structure, which DFT may not use (5 atoms): 10 s on 4 vCPUs (Intel Xeon).", "r²SCAN single point, 5 runs (5 atoms): from 5 s (400 k-points, light settings) to 8 s (400 k-points, spin-polarised, light settings) on 4 vCPUs (AMD EPYC), summing to 34 s.", "r²SCAN relaxation, 2 runs (5 atoms, 5 steps): 10 s (512 k-points) and 14 s (972 k-points) on 4 vCPUs (AMD EPYC).", "r²SCAN single point with band energies (5 atoms, 512 k-points, bands at 210 k-points): 11 s on 4 vCPUs (AMD EPYC).", "Together these used 5.3 vCPU-minutes."]}}